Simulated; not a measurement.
{"property": "capture of carriers at a defect's level", "host": "β-Ga₂O₃", "formula": "Ga2O3", "space_group": "C2/m", "defect": "P on a site of O", "symbol": "P_O", "level": "(+3/+2)", "lies_on": "site 1 of O's 3 kinds (3 Ga at a mean 1.91 Å in the crystal)", "method": "Every value is calculated by DFT, and not measured, in our plane-wave PAW DFT code. Each is under its method's name: the screened hybrid HSE06; DD-r²SCAN, which is r²SCAN with a share of 1/ε∞ = 0.265 of unscreened exact exchange; the middle-range hybrid HISS; or plain r²SCAN, whose gap is too narrow. The cell has 170 sites, on r²SCAN's lattice, with one mean-value k-point and smooth cutoffs centred on 510 eV (HSE06 and HISS) and 540 eV (DD-r²SCAN and r²SCAN). Each charge's start came from a search of many sites, shapes and spins in r²SCAN and HSE06. HSE06 relaxed those starts. To find two states that a downhill path joins, one charge's structure is then given the other charge and relaxed. Each method relaxed both states at those spins, and followed each along the line through the minima, with closed shells kept unpolarised. Lower electronic states were searched for at both minima's structures, and not at the other points. The points take a looser SCF tolerance than the default, which moved a test's energy by under 0.2 meV. Where the carrier leaves its orbital on the defect, the difference of the two curves is extended as a straight line. Levels have Kumagai and Oba's correction (Phys. Rev. B 89, 195205), and count from that method's own band edges. The ions beyond the cell are added, as a second vibration that a point charge displaces, to the relaxation energies, Huang–Rhys factors, light, barriers and cross-sections. Cross-sections follow Alkauskas, Yan and Van de Walle (Phys. Rev. B 90, 075202), on each method's anharmonic curves. All take HSE06's electron–phonon coupling with the bands within 26 meV of the edge, uncorrected for the cell's charge, and a point charge's Sommerfeld factor at HSE06's harmonic mean mass. That analysis is by our own code. There is no spin–orbit coupling, dispersion term, vibrational entropy or narrowing of the gap by vibrations.", "lab_check": {"result": "This kind missed most of the marks that were set before it was compared with measurements. Only its levels passed. The figures are HSE06's, mostly for Si, Ge and GaN, and no gate oxide or silicon nitride was checked.", "levels": "Passed in HSE06 and DD-r²SCAN, and missed in the other two. 55 of 57 were found, and missed by 0.13 eV on average (10% of the gap), and by up to 0.67. DD-r²SCAN's missed by 0.13, HISS's by 0.18 and r²SCAN's by 0.28. Differences within a host missed by 0.14 eV, which is 90% of their mean size, though those over 0.2 eV had the right sign in 93% of pairs. The only three in oxides (Ga₂O₃ and ZnO) were all about 0.4 eV too shallow (34 to 71% of their depth). HSE06's gaps of GaN and AlN are 8% too narrow, and the other hybrids' 5 to 16% too wide. Oxides' gaps may be further off.", "relaxation_energies": "Missed. 20 were too large by 0.17 eV on average (53% of the measured mean), as an offset and not a factor, and the other hybrids' were larger still. In GaN about 0.07 eV of that comes from how the measured ones are defined. Changes within a host were good to 28%, and those over 0.1 eV had the right sign in 96% of pairs. Ten phonon energies were 37% too low, largely as they leave out the ions beyond the cell.", "light": "Missed. All 16 energies were too low, by 0.45 eV on average (17%; DD-r²SCAN's missed by 12% and HISS's by 11%) and by up to 1.3 in ZnO, though changes over 0.2 eV within a host all had the right sign. Ten widths in GaN were within 11% on average, but their order was unreliable.", "cross_sections": "Missed badly. 30 of 44 got a value. The 16 that release under three times their relaxation energy were off by a median factor of 10, and by up to 10⁵. The other 14 were off by a median factor of about 6,000, and by up to 10¹⁰ or more, nearly all too low, as were all 7 at attractive centres.", "barriers": "Missed. The cross-sections' own had a value for only 11, which missed by 0.02 eV on average, or as much as their size. Of the 16 classical barriers on the curves, 8 were under 0.1 eV, and the rest were 0.12 to 2.3 eV. So a high barrier or a small cross-section here doesn't show that the real capture is slow."}, "known_error": "A random sample, of 69 levels of 25 defects, was repeated in HSE06 in a cell about twice as large, at one k-point. In gaps over 2 eV the levels moved by 0.3% of the gap on average, the relaxation energies by 1.5% of their mean and the barriers by 5% of theirs. In narrower gaps those were 1.3%, 7% and 27%, the last mostly in a few cases. Cross-sections typically moved under twofold, but at worst by over 10⁵ (in Ge). By the later, fuller set of those repeats, about one in nine distances between the minima, and one in seven Huang–Rhys factors, moved by 10% or more. Searching 26 crossings in all coordinates changed their barriers by about 20% of their mean, and lowered 5 by over 0.1 eV. In a small cell, VASP's HSE06 repeated 172 sums of the two relaxation energies to 0.3% of their mean in the wider gaps, and to 0.5% in the narrower. In one more it ended in another electronic state, and was 55% higher. A barrier that rests on an extended curve is rough. Searching 47 defects again, with three times the random moves, found a state that was over 0.1 eV lower at 5 of their 154 stable charges (3%), all in oxides.", "definitions": "Q is the mass-weighted distance along the straight line from the higher charge's minimum (x = 0) to the lower's (x = 1). A charge's relaxation energy is its energy at the other's structure above its own minimum. Its phonon energy is from the cell's curvature along Q about that minimum, and its Huang–Rhys factor counts the phonons in its relaxation. A barrier on the curves is the least classical energy at which the two states meet, with the carrier at its band's edge. Tunnelling or a crossing off the line can make a real activation energy far lower, and a repulsive centre's field adds to it. Marcus's is (released − λ)²/4λ, for the mean relaxation energy λ, where the two are within twofold. A capture is inverted if it releases more than the final charge's relaxation energy. Light's energies are vertical ones, between the level and that band's edge. They're given where they lie in the gap and both charges keep the carrier on the defect, and don't show that it glows. A width is at half height, for a Gaussian. It takes one vibration along the line for all those in the cell, and so is narrower than they would give wherever soft and stiff ones both take part. A cross-section is for direct capture by many phonons alone, into one final structure, and is the coefficient over √(3kT/m), with the density-of-states mass. It leaves out capture through excited or hydrogen-like states, other vibrations, Auger capture and light, so a real one can be far larger. The carrier is taken to be in its band, though many oxides trap holes by themselves. A host's atom between the sites, with an empty site beside it, has sometimes just swung aside by about 1 Å, with its bonds whole. A small v is a vacancy.", "notes_with_values_in_HSE06_unless_they_name_another_method": ["In this host HSE06 traps a hole with no defect, about 0.24 eV from its band's edge. So a defect binds one only by as much as its level is deeper than that.", "Some of these results are doubtful; see the notes after them."], "band_gap_eV": {"HSE06": 4.21, "DD-r²SCAN": 5.54, "HISS": 5.39, "r²SCAN": 3.02}, "level_above_valence_band_eV": {"HSE06": 2.86, "DD-r²SCAN": 3.46, "HISS": 3.5, "r²SCAN": 1.82}, "distance_between_the_minima_u½Å": {"HSE06": 5.47, "DD-r²SCAN": 5.76, "HISS": 5.85, "r²SCAN": 5.36}, "longest_move_of_an_atom_Å": {"HSE06": 0.59, "DD-r²SCAN": 0.62, "HISS": 0.64, "r²SCAN": 0.58}, "part_of_each_relaxation_energy_from_ions_beyond_the_cell_eV": 0.3, "states": [{"charge": 3, "net_spin_μB": 0, "structure_in_HSE06": "One P lies between the sites, with 2 O at 1.65 to 1.66 Å and 1 Ga at 2.26 Å. A 3-fold site of O is empty, 1.12 Å from the P. Of the host's other atoms, these have drawn apart: O–Ga from 1.94 to 2.66 Å and Ga–O from 1.94 to 2.68 Å.", "relaxation_energy_eV": {"HSE06": 2.49, "DD-r²SCAN": 2.59, "HISS": 2.71, "r²SCAN": 2.14}, "phonon_energy_meV": {"HSE06": 66, "DD-r²SCAN": 68, "HISS": 70, "r²SCAN": 63}, "Huang_Rhys_factor": {"HSE06": 37.0, "DD-r²SCAN": 37.0, "HISS": 38.0, "r²SCAN": 33.0}}, {"charge": 2, "net_spin_μB": 1, "structure_in_HSE06": "One P lies 0.76 Å from a 3-fold site of O, with 1 O at 1.63 Å and 2 Ga at 2.24 to 2.38 Å. Of the host's other atoms, these have drawn apart: Ga–O from 1.94 to 2.90 Å.", "relaxation_is_a_rough_one_from_an_extended_curve_in": "HSE06, DD-r²SCAN, HISS and r²SCAN", "relaxation_energy_eV": {"HSE06": 1.94, "DD-r²SCAN": 2.21, "HISS": 2.28, "r²SCAN": 1.96}, "phonon_energy_meV": {"HSE06": 35, "DD-r²SCAN": 36, "HISS": 37, "r²SCAN": 34}, "Huang_Rhys_factor": {"HSE06": 51.0, "DD-r²SCAN": 57.0, "HISS": 58.0, "r²SCAN": 52.0}}], "electron_capture": {"reaction": "P_O(+3) + e⁻ → P_O(+2)", "centre": "attractive", "energy_released_eV": {"HSE06": 1.35, "DD-r²SCAN": 2.08, "HISS": 1.89, "r²SCAN": 1.21}, "barrier_rests_on_an_extended_curve_in": "HSE06, DD-r²SCAN, HISS and r²SCAN", "barrier_on_the_curves_eV": {"DD-r²SCAN": 0.01, "HISS": 0.05, "r²SCAN": "0.1 to 0.2, by where the extension begins"}, "Marcus's_barrier_eV": {"HSE06": 0.08, "DD-r²SCAN": 0.01, "HISS": 0.04, "r²SCAN": 0.09}, "absorbed_light_that_frees_the_carrier_eV": {"HSE06": 3.84, "DD-r²SCAN": 4.68, "HISS": 4.61}, "doubts_on_the_cross_section": "A value over 1.6e-13 cm² passes what s-wave scattering allows at 300 K, so it only shows that the capture is very fast.", "direct_multiphonon_cross_section_at_300_K_cm²": {"HSE06": 1.3e-14, "DD-r²SCAN": 5.4e-13, "HISS": 1.6e-13}, "its_range_among_the_hybrids_in_decades": 1.6, "in_HSE06": {"coupling_eV_per_u½Å": 0.025, "coupling_taken_at": "P_O(+2)", "Sommerfeld_factor_at_300_K": 23.0, "coefficient_at_300_K_cm³_per_s": 3e-07, "cross_section_cm²": {"150 K": 9.6e-15, "450 K": 2e-14}, "its_activation_energy_near_300_K_eV": 0.03}}, "hole_capture": {"reaction": "P_O(+2) + h⁺ → P_O(+3)", "centre": "repulsive", "energy_released_eV": {"HSE06": 2.86, "DD-r²SCAN": 3.46, "HISS": 3.5, "r²SCAN": 1.82}, "barrier_on_the_curves_eV": {"HSE06": 0.07, "DD-r²SCAN": "not found, as the level stops moving", "HISS": "not found, as the level stops moving", "r²SCAN": 0.05}, "Marcus's_barrier_eV": {"HSE06": 0.05, "DD-r²SCAN": 0.12, "HISS": 0.1, "r²SCAN": 0.01}, "emitted_light_eV": {"HSE06": 0.37, "DD-r²SCAN": 0.87, "HISS": 0.78}, "its_width_at_0_K_eV": {"DD-r²SCAN": 0.4, "HISS": 0.4}, "doubts_on_the_cross_section": "In HSE06 and r²SCAN the curves cross close to the minimum at which the coupling was taken, where a coupling that is linear in the move vanishes, so the cross-section may be off tenfold or more, mostly by being too small. A point charge overstates the repulsion of so heavy or weakly screened a carrier.", "direct_multiphonon_cross_section_at_300_K_cm²": {"HSE06": "under 1e-24", "r²SCAN": "under 1e-24"}, "in_HSE06": {"coupling_eV_per_u½Å": 0.0057, "coupling_taken_at": "P_O(+2)", "Sommerfeld_factor_at_300_K": 2.8e-09}}, "agreement_between_methods": {"the_level_lies": {"in the gap's upper half": "HSE06, DD-r²SCAN, HISS and r²SCAN"}, "the_electron's_capture_is": {"not inverted": "HSE06, DD-r²SCAN, HISS and r²SCAN"}, "the_hole's_capture_is": {"inverted": "HSE06, DD-r²SCAN and HISS", "not inverted": "r²SCAN"}, "range_of_λ_among_the_hybrids_as_percent_of_its_mean": 12}, "atoms_in_HSE06": {"orbital_that_takes_the_carrier": "By Löwdin's projections at x = 0.4 and one k-point, which can make like atoms differ, it has 44% on P1 (mostly p), 14% on O2 (mostly p), 9% on Ga2 (mostly p) and 5% on O1 (mostly p), and 2% on the half of the atoms that is furthest from the defect.", "bonds_and_near_distances_that_change_most_Å_from_+3_to_+2": ["O2–P1 1.656 → 2.762", "O2–Ga6 2.665 → 1.950", "Ga2–P1 2.882 → 2.377", "Ga5–O2 2.251 → 1.946", "Ga6–O5 1.915 → 2.032", "Ga5–O4 1.925 → 2.037"], "columns": "atom | place at x = 0, in Å from the defect's middle | move to x = 1, in Å | moments at x = 0 and 1, in μB | Bader charges likewise", "nearest_atoms": ["P1 | -0.50 0.00 0.26 | 0.40 0.32 -0.17 | 0.00 0.52 | 1.11 0.40", "O1 | -1.54 1.21 0.67 | 0.06 -0.16 -0.14 | 0.00 0.10 | -1.46 -1.46", "O2 | -1.55 -1.21 0.68 | -0.37 -0.34 0.31 | 0.00 0.04 | -1.46 -1.32", "Ga1 | 0.89 -1.64 -1.65 | -0.02 0.00 0.03 | 0.00 0.04 | 1.99 1.98", "Ga2 | 0.89 1.64 -1.66 | 0.01 0.01 0.06 | 0.00 0.05 | 1.99 1.91", "Ga3 | 1.05 0.01 1.91 | 0.05 0.00 0.06 | 0.00 0.03 | 1.74 1.77", "Ga4 | -2.43 -1.53 -1.02 | 0.03 -0.03 0.22 | 0.00 0.01 | 1.98 1.98", "Ga5 | -2.34 0.00 2.40 | 0.05 -0.13 -0.14 | 0.00 0.00 | 2.03 2.05", "O3 | 0.51 2.98 -0.31 | 0.01 0.11 0.02 | 0.00 0.06 | -1.32 -1.32", "O4 | -2.47 1.57 3.51 | 0.02 -0.04 -0.07 | 0.00 0.00 | -1.34 -1.34", "Ga6 | -2.27 -3.19 2.31 | 0.02 0.10 -0.16 | 0.00 0.00 | 2.03 2.05", "O5 | -2.42 -4.60 3.60 | 0.00 0.04 -0.07 | 0.00 0.00 | -1.35 -1.34"]}, "curves_in_HSE06": {"columns": "x | Q in u½Å | the cell's energy in eV above its own minimum, of P_O(+3) | of P_O(+2). Brackets mark a point that the curve leaves out, as one charge's electrons are changing their state there or before it, and a dash one that wasn't obtained.", "points": ["-0.31 | -1.70 | 2.673 | (3.839)", "-0.25 | -1.36 | 1.450 | (2.615)", "-0.18 | -0.97 | 0.615 | (1.777)", "-0.14 | -0.78 | 0.372 | (1.534)", "0.00 | 0.00 | 0.000 | (1.151)", "0.20 | 1.09 | 0.343 | 1.128", "0.40 | 2.19 | 0.932 | 0.785", "0.60 | 3.28 | 1.460 | 0.429", "0.80 | 4.38 | 1.855 | 0.134", "1.00 | 5.47 | 2.192 | 0.000", "1.22 | 6.66 | 2.746 | 0.253", "1.32 | 7.25 | 3.219 | 0.633", "1.46 | 7.97 | 4.113 | 1.445", "1.58 | 8.64 | 5.378 | 2.656"]}, "host_crystal": {"primitive_cell_Å": ["0.0000 3.0398 0.0000", "-1.3888 0.0000 5.6410", "6.1283 -1.5199 0.0022"], "supercell_matrix": [[-2, -2, -1], [-4, 1, 0], [1, -1, -2]], "nearest_image_Å": 12.6, "means_over_directions_in_r²SCAN": {"optical_permittivity": 3.78, "static_permittivity": 11.0, "mean_longitudinal_optical_phonon_meV": 80}, "masses_of_one_band_and_valley_in_HSE06": {"electron": {"density_of_states": 0.27, "harmonic_mean": 0.27}, "hole": {"density_of_states": 3.7, "harmonic_mean": 3.6}}}, "notes_on_the_results": {"notes_with_values_in_HSE06_unless_they_name_another_method": ["This P_O(+3) lies 0.43 eV above the lowest that was found at that charge, which lies on site 2 of O's 3 kinds (4 Ga at a mean 2.01 Å in the crystal). The level between the two charges' lowest states, which needs a change of site, is at 3.28 eV from the valence band's edge.", "In P_O(+3), P has left its site.", "At the other charge's structure P_O(+3) has a lower electronic state than the one whose values are given: by 0.06 eV in DD-r²SCAN (net spin 0 μB).", "P_O(+2) is never the lowest charge (a negative U), by at least 0.75 eV: +3 and +1 are equal at 2.53 eV from the valence band's edge, though their lowest states and its own aren't all on one kind of site.", "In DD-r²SCAN and HISS the level stops moving along the line before it reaches the valence band. An excited state, which an extended curve may follow, or other motions could still take it there, so this doesn't show that holes are captured slowly.", "In DD-r²SCAN and HISS an atom moves by over 0.6 Å, so one straight vibration describes the change only roughly."]}, "run_times": ["HSE06 relaxation and search for lower electronic states in our DFT code, 4 runs (170 atoms): 23 to 29 s each on one H100.", "HSE06 in our DFT code: both charges' relaxations, the points of both curves, and the searches for lower electronic states (170 atoms): 231 s on one H100.", "HSE06 relaxation of the perfect supercell, and band edges in the primitive cell, in our DFT code (170 atoms): 19 s on one H200.", "HSE06 electron–phonon couplings with the band edges in our DFT code (170 atoms): 121 s on one H100.", "DD-r²SCAN in our DFT code: both charges' relaxations, the points of both curves, and the searches for lower electronic states (170 atoms): 313 s on one H100.", "DD-r²SCAN relaxation of the perfect supercell, and band edges in the primitive cell, in our DFT code (170 atoms): 17 s on one H200.", "HISS in our DFT code: both charges' relaxations, the points of both curves, and the searches for lower electronic states (170 atoms): 293 s on one H100.", "HISS relaxation of the perfect supercell, and band edges in the primitive cell, in our DFT code (170 atoms): 51 s on one H200.", "r²SCAN in our DFT code: both charges' relaxations, the points of both curves, and the searches for lower electronic states (170 atoms): 1,191 s on 32 vCPUs (AMD EPYC 9755).", "r²SCAN relaxation of the perfect supercell, and band edges in the primitive cell, in our DFT code (170 atoms): 20 s on 32 vCPUs (AMD EPYC)."]}